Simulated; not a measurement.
{"formula": "Gd", "space_group": "P6_3/mmc", "property": "Mössbauer parameters", "of": {"nucleus": "155Gd"}, "method": {"name": "r²SCAN", "program": "dft", "known_error": "In our tests its isomer shifts missed 17 measured ones by 0.02 mm/s on average, of a range of 0.7."}, "notes": ["The parameters are for atoms at rest. Velocities are for the γ ray of 86.5 keV. The coupling is eQVzz, for the ground level's tabulated quadrupole moment Q of +1270 mb (Stone, IAEA, INDC(NDS)-0833, 2021). A site's number counts its element's sites in the structure's order.", "The isomer shift is against a source in SmPd₃, from the density at the nucleus by a straight line that is fitted to the measured shifts of 17 sites. Thirteen of those sites are in closely related silicides, and none is in an oxide. In our tests on three metals, Vzz was 0.4 to 1.6 times the measured one.", "Spin–orbit coupling is left out, which can move the gradients at and beside Gd. In our tests it moved some heavy elements' by next to nothing, and Bi's in Bi₂Se₃ by over half.", "The gradients are those of the magnetic state, whose order, uneven filling of the orbitals or slight distortion can give a site a gradient or an asymmetry that the structure's symmetry forbids.", "The remaining notes are on the crystal's structure and ground state.", "r²SCAN can choose the wrong magnetic order in a metal."], "caution": "The crystal's structure or ground state is in some doubt; see the notes after the results.", "structure": {"cell": {"a": 3.664, "c": 11.835}, "sites": [["Gd", "2a", 0, 0, 0], ["Gd", "2c", "1/3", "2/3", 0.25]], "relaxed_in": "r²SCAN", "starting_structure": "a calculated one from the Materials Project"}, "values": {"sites": {"Gd1": {"isomer_shift_mm_per_s": 0.11, "quadrupole_coupling_mm_per_s": 2.83, "Vzz_1e21_V_per_m2": 6.42, "asymmetry": 0, "Vzz_axis": "along c"}, "Gd2": {"isomer_shift_mm_per_s": 0.06, "quadrupole_coupling_mm_per_s": 0.92, "Vzz_1e21_V_per_m2": 2.09, "asymmetry": 0, "Vzz_axis": "along c"}}, "mean_isomer_shift_mm_per_s": 0.08}, "ground_state": {"method": "r²SCAN", "program": "dft", "energy_above_hull_meV_per_atom": 32, "magnetic_order": "antiferromagnetic"}, "notes_on_the_results": {"notes": ["No hyperfine field is given, since in our tests at Eu and Gd its contact part was 3 to 8 times the whole measured field.", "The remaining notes are on the crystal's structure and ground state.", "Another structure of this formula, a measured one (COD 9010991) in space group P6_3/mmc too but with its atoms arranged differently, lies 32 meV per atom below the crystal.", "A non-collinear magnetic order, of which none was calculated, is likely to be lower.", "In its magnetic order, a distortion shifts atoms by up to 0.05 Å, which is averaged out in the structure that is given."]}, "run_times": {"this_property": ["r²SCAN single point with electric field gradients, 2 runs (4 atoms, spin-polarised): 1.9 min (3,388 k-points) and 3.9 min (9,610 k-points) on 16 vCPUs (AMD EPYC)."]}}